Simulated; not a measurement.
{"formula": "NpAl2", "space_group": "Fd-3m", "property": "surface energy and work function", "of": {"face": "(1 1 1)", "terminations": ["Np, with Al at 0.59 Å beneath it as cut", "3 Al, with Np at 1.68 Å beneath it as cut"]}, "method": {"name": "r²SCAN on a slab", "program": "dft", "known_error": "In our r²SCAN tests on four faces of Fe and Ni, work functions were 0.25 to 1.0 eV too low, and Fe's mean surface energy matched measurement; other magnets' are untested."}, "notes": ["The slab was started in the crystal's magnetic order, and no other was tried at the face.", "Its f electrons can settle in other orbitals than the crystal's, which isn't checked directly. In our tests that moved a metal's surface energy by about 0.1 J/m², and made an oxide's far too high.", "The surface stress is rough: in our test on one face of a metal, it went from 0.8 to 1.9 N/m with the mesh and the thickness.", "The moments are sizes, for each element's outermost atoms, however deep those lie. Each is within a sphere whose radius is about 0.4 of its atom's shortest bond, so a change in that bond at the face changes the value by that alone.", "The cut breaks 33.7 Np–Al (3.23 to 3.29 Å), 11.2 Al–Al (2.77 to 2.78 Å) and 3.7 Np–Np (3.36 Å) bonds per nm², for the two new faces together.", "The slab's two sides differ, so its energy and stress are their means, and any pair of numbers is in the order of the terminations.", "The slab is bare and stoichiometric. A learned potential (PET-OMat) chose its cut and starting positions, from which r²SCAN relaxed it, with its middle held. A reconstruction may have been missed, and no other thickness was tried.", "The values leave out spin–orbit coupling.", "The remaining notes are on the crystal's structure and ground state.", "A partly filled 5f shell has several states in r²SCAN, and a calculation can end in one that is up to 0.1 eV per atom above the lowest, with another gap and another ranking of the magnetic orders. In our tests, r²SCAN's volumes for metals with moments on uranium, plutonium or americium ran from 6% too small to 15% too large.", "The ground state's moments on neptunium are the spins alone, without the orbital moments that spin–orbit coupling brings. The real moments on neptunium, and their order, may be quite different, and in many such metals they vanish.", "DFT can miss strong correlation in the 5f bands of neptunium, so the real states at the Fermi level may be quite different.", "r²SCAN can give a metal moments that are too large, or that the real one lacks, and can choose the wrong order."], "caution": "The crystal's structure or ground state is in some doubt; see the notes after the results.", "values": {"mean_surface_energy_J_per_m2": 1.36, "work_function_eV": [3.07, 4.39], "mean_tensile_surface_stress_averaged_over_directions_N_per_m": 1.1, "outer_atoms_move_out_from_slab_middle_A": [{"Np": -0.19}, {"Al": -0.09}], "moment_within_spheres_of_topmost_atoms_μB": [{"Np": 4.0}, {"Np": 3.71}], "their_moment_within_spheres_in_the_crystal_μB": [{"Np": 3.84}, {"Np": 3.84}]}, "structure": {"origin_choice": 2, "cell": {"a": 7.857}, "sites": [["Np", "8a", 0.125, 0.125, 0.125], ["Al", "16d", 0.5, 0.5, 0.5]], "relaxed_in": "r²SCAN", "starting_structure": "a calculated one from the Materials Project", "slab": {"atoms": 36, "thickness_A": 13.6, "surface_cell": {"a": 5.55, "b": 9.63, "gamma": 90.0}}}, "ground_state": {"method": "r²SCAN", "program": "dft", "energy_above_hull_meV_per_atom": 0, "magnetic_order": "antiferromagnetic"}, "notes_on_the_results": {"notes": ["The remaining notes are on the crystal's structure and ground state.", "In its magnetic order, a distortion shifts atoms by up to 0.04 Å, which is averaged out in the structure that is given."]}, "run_times": {"this_property": ["The learned potential PET-OMat, first guess at the structure, which DFT may not use (12 atoms): 10 s on 4 vCPUs (Intel Xeon).", "The learned potential PET-OMat, screening and relaxations of candidate slabs, 3 runs (at most 96 atoms): from 43 s (1 face) to 2.3 min (7 faces) on 16 vCPUs (AMD EPYC), summing to 3.9 min.", "r²SCAN relaxation in a fixed cell, 4 runs (spin-polarised, cell with vacuum): from 16 min (24 atoms, 49 k-points, 6 steps) to 30 min (36 atoms, 28 k-points, 4 steps) on 16 vCPUs (Intel Xeon), summing to 89 min.", "r²SCAN relaxation in a fixed cell (48 atoms, 28 k-points, spin-polarised, cell with vacuum, 4 steps): 1.8 h on 32 vCPUs (Intel Xeon).", "r²SCAN single point, 8 runs (spin-polarised): from 57 s (12 atoms, 840 k-points) to 40 min (24 atoms, 70 k-points, cell with vacuum) on 16 vCPUs, summing to 1.9 h.", "r²SCAN single point (48 atoms, 50 k-points, spin-polarised, cell with vacuum): 1.7 h on 32 vCPUs (Intel Xeon).", "r²SCAN relaxation in a fixed cell, with its SCF unconverged (48 atoms, 28 k-points, spin-polarised, cell with vacuum): 49 min on 16 vCPUs (Intel Xeon).", "r²SCAN single point, with its SCF unconverged (48 atoms, 50 k-points, spin-polarised, cell with vacuum): 29 min on 16 vCPUs (AMD EPYC).", "Together these used 186 vCPU-hours.", "These runs were for 5 cuts of its faces together."]}}